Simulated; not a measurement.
{"formula": "ScSn5", "space_group": "Cmmm", "property": "relaxed structure and formation energy", "method": {"name": "r²SCAN", "program": "dft", "known_error": "On alloys and other crystals with few anions or none in our tests, it missed measured formation enthalpies by 0.05 eV per atom and volumes by 1.5% on average. Its competing phases and elements may have used any of our builds. Put on one zero, their energies agreed within 0.13 meV per atom in nine of ten, but about one magnetic run in fifty ended in another state."}, "notes": ["DFT took every step of the relaxation. No distortion of lower symmetry was looked for, except any that an order of spins or orbitals brings, so the crystal may be unstable against one.", "The values with spin–orbit coupling rest on a further run, with no atom moved. All the others leave it out.", "The hull is built from a list of measured and predicted phases of these elements, in the same method. Most of those were relaxed by a learned potential and then loosely by DFT, which in a few left the potential's cell as it was.", "In our tests the cohesive energies of 22 transition metals missed by 0.4 eV per atom on average, and a compound carries its elements' errors in proportion.", "The states at the Fermi level are averaged over about 0.1 eV.", "A label such as Sn1 counts that element's sites, in the structure's order.", "The formation energy is relative to hcp Sc (ferromagnetic in r²SCAN, unlike the real metal; the moments lower that metal by about 40 meV per Sc atom) and grey Sn.", "Our list of phases has no other structure of this formula, so none was compared.", "r²SCAN puts grey tin, the reference for Sn, about 0.1 eV per atom too far below white tin, the metal (against the real difference in Mehl et al., arXiv:2010.07168). So a metal's formation energy can be about 0.1 eV too high for each Sn atom, as our fit to measured intermetallics also finds, with a wide scatter. That changes its energy above the hull only where elemental Sn is a competing phase."], "caution": "Some of these results are doubtful; see the notes after them.", "values": {"formation_energy_eV_per_atom": -0.064, "energy_above_hull_meV_per_atom": 173, "cohesive_energy_eV_per_atom": 3.45, "band_gap_eV": 0.0, "states_at_fermi_level_per_eV_per_atom": 0.59, "unenhanced_sommerfeld_coefficient_mJ_per_K2_per_mol_of_atoms": 1.4, "density_g_per_cm3": 6.9, "volume_Å3_per_atom": 25.62, "magnetic_order": "none", "formation_energy_with_spin_orbit_eV_per_atom": -0.061, "band_gap_with_spin_orbit_eV": 0.0, "states_at_fermi_level_with_spin_orbit_per_eV_per_atom": 0.59, "dimensions_of_bonding": 3, "is_polar": false, "nearest_neighbours_Å": {"Sc–Sn": 3.12, "Sn–Sn": 3.13}, "neighbours": {"Sc": "12 Sn (4 at 3.12, 4 at 3.22 and 4 at 3.44 Å) [cuboctahedron]", "Sn1": "4 Sc at 3.12 Å and 8 Sn (4 at 3.28 and 4 at 3.38 Å) [cuboctahedron]", "Sn2": "8 Sn (4 at 3.13, 2 at 3.28 and 2 at 3.68 Å) and 2 Sc at 3.22 Å", "Sn3": "10 Sn at 3.13 to 3.68 Å and 2 Sc at 3.44 Å [distorted cuboctahedron]"}, "lowest_mixture_of_other_formulas": [{"formula": "ScSn2", "space_group": "I4_1/amd", "share_of_atoms": 0.5, "formation_energy_eV_per_atom": -0.473, "structure_is_from": "the Materials Project"}, {"formula": "Sn", "share_of_atoms": 0.5}], "energy_above_that_mixture_meV_per_atom": 173, "lower_form_from_a_second_start": {"space_group": "Cmmm", "cell": {"a": 4.196, "b": 17.509, "c": 4.287}, "sites": [["Sc", "2a", 0, 0, 0], ["Sn", "2c", 0.5, 0, 0.5], ["Sn", "4i", 0, 0.3244, 0], ["Sn", "4j", 0, 0.1361, 0.5]]}}, "structure": {"cell": {"a": 4.325, "b": 15.777, "c": 4.504}, "sites": [["Sc", "2a", 0, 0, 0], ["Sn", "2c", 0.5, 0, 0.5], ["Sn", "4i", 0, 0.3486, 0], ["Sn", "4j", 0, 0.1644, 0.5]], "relaxed_in": "r²SCAN", "before_relaxation": {"source": "a calculated one from the Alexandria database", "space_group": "Cmmm", "cell": {"a": 4.485, "b": 15.168, "c": 4.551}, "sites": [["Sc", "2a", 0, 0, 0], ["Sn", "2c", 0.5, 0, 0.5], ["Sn", "4i", 0, 0.345, 0], ["Sn", "4j", 0, 0.1653, 0.5]]}}, "notes_on_the_results": {"notes": ["Started from a learned potential's guess instead, DFT relaxes the crystal into another form, with space group Cmmm and 26.25 Å³ per atom, which is 9 meV per atom lower, and which the energy above the hull doesn't count.", "Neighbours in that form: Sc has 12 Sn (4 at 3.00, 4 at 3.20 and 4 at 3.72 Å). Sn1 has 4 Sc at 3.00 Å and 4 Sn at 3.17 Å. Sn2 has 6 Sn (4 at 3.08 and 2 at 3.35 Å) and 2 Sc at 3.72 Å. Sn3 has 6 Sn (4 at 3.08 and 2 at 3.17 Å) and 2 Sc at 3.20 Å.", "The other values and the later notes are of the crystal, and not of that form.", "No lower state came from starting with parallel or opposed spins."]}, "run_times": {"relaxation_and_ground_state": ["The learned potential PET-MAD, first guess at the structure, which DFT may not use (6 atoms): 13 s on 4 vCPUs (Intel Xeon).", "r²SCAN single point, 17 runs: from 9 s (6 atoms, 216 k-points, light settings) to 32 s (12 atoms, 100 k-points, spin-polarised, light settings) on 4 vCPUs (Intel Xeon), summing to 4.5 min.", "r²SCAN single point, 4 runs (12 atoms, spin-polarised, light settings): from 6 s to 8 s (both of those: 144 k-points) on 16 vCPUs (AMD EPYC), summing to 26 s.", "r²SCAN relaxation, 4 runs (6 atoms): from 9 s (540 k-points, 7 steps) to 21 s (540 k-points, 10 steps) on 16 vCPUs, summing to 61 s.", "r²SCAN relaxation, 2 runs (6 atoms, 120 k-points): 17 s (4 steps) and 33 s (10 steps) on 4 vCPUs (Intel Xeon).", "r²SCAN single point with band energies (6 atoms, 280 k-points, bands at 262 k-points): 5 s on 16 vCPUs (AMD EPYC).", "r²SCAN single point with density of states (6 atoms, 189 k-points, 1,512-point k-mesh for the density of states): 10 s on 16 vCPUs (Intel Xeon).", "r²SCAN+SOC single point with density of states (6 atoms, 189 k-points, 1,512-point k-mesh for the density of states): 19 s on 16 vCPUs (AMD EPYC).", "Together these used 54 vCPU-minutes."]}}